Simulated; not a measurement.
{"material": "amorphous Al₁O₀.₆N₀.₆ on InP", "family": "amorphous insulators on silicon, germanium and other cubic channels", "design": {"channel": "InP", "host": "Al", "guest": "Al", "share": 0.5, "nitrogen": 0.5}, "what": "one periodic stack of amorphous Al₁O₀.₆N₀.₆ and InP(001), with two interfaces", "formula": "Al87In48N57O57P40", "method": "A stack is periodic, with two abrupt interfaces on InP(001), and has no native oxide, interlayer, hydrogen or fixed charge. Both of the channel's faces end in In. The insulator has just enough extra anions to take the electrons of the faces' cut bonds. The insulator was melted and quenched between the faces by the learned potential PET-MAD, with every mass set to 25 u, under restraints that keep the channel whole, its back bonds free of anions, the anions apart and the film unpolarised. Then r²SCAN relaxed it for up to about eight steps at one k-point, with the channel's inner planes held, and lined up the two sides by the potentials at their atoms. The insulator's edges are medians over 6 cells of the glass alone, which PET-MAD quenched and r²SCAN relaxed. They are from PBE0 with 1/ε∞ of exact exchange, in one snapshot of PET-MAD's zero-point and 300 K vibrations. The channel's edges are HSE06's at r²SCAN's lattice, with the valence edge raised as spin–orbit coupling raises r²SCAN's. The code is our DFT code, but for the channel's lattice and spin–orbit shift and the glass's ε∞, which are VASP's.", "check_against_measurements": {"summary": "This method failed its check, against internal photoemission from one group on 12 channels and photoemission from seven groups on silicon. Between channels, a change in the insulator's conduction edge over the channel's valence edge was 0.68 eV off (root mean square), where 0.5 was allowed and predicting no change gives 0.70. A change of insulator was 0.69 eV off for electrons, against 0.64, and 0.87 for holes, against 0.92. Without silica, both were about twice as far off as predicting no change. Against internal photoemission, the conduction edges of insulators other than silica lay 0.5 eV too low on silicon, on average, and 0.5 eV too high on germanium. Barriers for holes were 0.7 eV too high on average, and Al₂O₃'s and HfO₂'s on silicon 0.9 to 2.3 eV too high. Nine of the alloy channels weren't compared, SiGe among them. The channel's gap, which the barrier for electrons subtracts, is unchecked, as are the density, the permittivity and the bonds.", "properties": {}}, "caveats": ["The potential feels no long-range field, and it sets where the ions near the interface end up, and so the interface's dipole. Melting eight pairs again in r²SCAN moved their mean barriers by up to 0.7 eV, and the standard errors leave that out.", "A stack has a gap if r²SCAN gives it over 0.3 eV at its one k-point. The others are averaged in, and the mean is unsound if they are the majority.", "By our own rule, a cell is partly crystallised if its cations' strongest Bragg peak is over half a perfect crystal's. Glassy ones have 0.15 to 0.4 of it, and some lie between.", "The hybrid's gaps of these glasses can miss those of real films by about 2 eV either way. Silica's is 9.9 eV against a measured 8.9 (Afanas'ev and Stesmans, 2000)."], "against_photoemission": "This very pair wasn't compared. In the check's Al₂O₃ on InP, the insulator's conduction edge over the channel's valence edge is within 0.1 eV of one group's measured value, and the barrier for holes is 1.08 eV above what follows from that group's gap of the insulator. Nitrogen moves the valence edge, and this design may miss by another amount.", "this_stack": {"electron_barrier_ev": 1.841, "hole_barrier_ev": 1.531, "r2scan_gap_at_one_k_point_ev": 0.986}, "mean_of_all_stacks": {"electron_barrier_ev": 2.004, "hole_barrier_ev": 1.364, "percent_with_a_gap": 80.0}, "partly_crystallised": false, "strongest_bragg_peak_of_the_cations": 0.121, "mean_atom_of_the_channel_faces": {"bonds_to_insulator_anions": 1.938, "bonds_to_insulator_cations": 0.375, "bonds_along_the_face": 0.0, "share_with_under_four_bonds": 0.125}, "largest_force_left_ev_angstrom": 0.182, "quench_ps": 13.8, "structure_from_learned_potential": {"lattice_angstrom": [[11.81, 0.0, 0.0], [0.0, 11.81, 0.0], [0.0, 0.0, 34.186]], "sites_fractional": [["In", 0.0576, 0.032, 0.4376], ["In", 0.2315, 0.1891, 0.4267], ["In", 0.0162, 0.4503, 0.4313], ["In", 0.2809, 0.784, 0.4279], ["In", 0.5302, 0.962, 0.4445], ["In", 0.7104, 0.2237, 0.4298], ["In", 0.5153, 0.5295, 0.4353], ["In", 0.7702, 0.7826, 0.4359], ["P", 0.1376, 0.3489, 0.3843], ["P", 0.3909, 0.1001, 0.3878], ["P", 0.1279, 0.877, 0.3887], ["P", 0.3746, 0.6229, 0.3881], ["P", 0.6263, 0.3866, 0.3899], ["P", 0.8701, 0.113, 0.393], ["P", 0.6292, 0.8638, 0.3861], ["P", 0.8918, 0.622, 0.3963], ["In", 0.9888, 0.2391, 0.3457], ["In", 0.2528, 0.0013, 0.3444], ["In", 0.0008, 0.7473, 0.3476], ["In", 0.2498, 0.497, 0.3453], ["In", 0.4949, 0.248, 0.3476], ["In", 0.7486, 0.9978, 0.3457], ["In", 0.4986, 0.747, 0.3444], ["In", 0.7589, 0.5081, 0.3481], ["P", 0.125, 0.125, 0.3023], ["P", 0.375, 0.375, 0.3023], ["P", 0.125, 0.625, 0.3023], ["P", 0.375, 0.875, 0.3023], ["P", 0.625, 0.125, 0.3023], ["P", 0.875, 0.375, 0.3023], ["P", 0.625, 0.625, 0.3023], ["P", 0.875, 0.875, 0.3023], ["In", 0.0, 0.0, 0.2591], ["In", 0.25, 0.25, 0.2591], ["In", 0.0, 0.5, 0.2591], ["In", 0.25, 0.75, 0.2591], ["In", 0.5, 0.0, 0.2591], ["In", 0.75, 0.25, 0.2591], ["In", 0.5, 0.5, 0.2591], ["In", 0.75, 0.75, 0.2591], ["P", 0.125, 0.375, 0.2159], ["P", 0.375, 0.125, 0.2159], ["P", 0.125, 0.875, 0.2159], ["P", 0.375, 0.625, 0.2159], ["P", 0.625, 0.375, 0.2159], ["P", 0.875, 0.125, 0.2159], ["P", 0.625, 0.875, 0.2159], ["P", 0.875, 0.625, 0.2159], ["In", 0.0, 0.25, 0.1727], ["In", 0.25, 0.0, 0.1727], ["In", 0.0, 0.75, 0.1727], ["In", 0.25, 0.5, 0.1727], ["In", 0.5, 0.25, 0.1727], ["In", 0.75, 0.0, 0.1727], ["In", 0.5, 0.75, 0.1727], ["In", 0.75, 0.5, 0.1727], ["P", 0.125, 0.125, 0.1295], ["P", 0.375, 0.375, 0.1295], ["P", 0.125, 0.625, 0.1295], ["P", 0.375, 0.875, 0.1295], ["P", 0.625, 0.125, 0.1295], ["P", 0.875, 0.375, 0.1295], ["P", 0.625, 0.625, 0.1295], ["P", 0.875, 0.875, 0.1295], ["In", 0.9939, 0.0058, 0.0857], ["In", 0.2544, 0.2499, 0.0847], ["In", 0.9967, 0.4978, 0.0854], ["In", 0.2464, 0.7568, 0.0877], ["In", 0.4956, 0.0068, 0.0869], ["In", 0.7495, 0.2597, 0.0814], ["In", 0.5023, 0.5002, 0.0851], ["In", 0.7431, 0.7588, 0.0861], ["P", 0.133, 0.382, 0.041], ["P", 0.3825, 0.1294, 0.0404], ["P", 0.1304, 0.8911, 0.0438], ["P", 0.3842, 0.6449, 0.046], ["P", 0.6288, 0.4003, 0.034], ["P", 0.8824, 0.132, 0.0372], ["P", 0.6221, 0.893, 0.0415], ["P", 0.8605, 0.6248, 0.0439], ["In", 0.0353, 0.2428, 0.9942], ["In", 0.249, 0.0129, 0.9935], ["In", 0.0211, 0.7335, 0.014], ["In", 0.2593, 0.5241, 0.0046], ["In", 0.5238, 0.2437, 0.9963], ["In", 0.7292, 0.0295, 0.995], ["In", 0.4612, 0.805, 0.0002], ["In", 0.7055, 0.5893, 0.9889], ["Al", 0.0806, 0.2153, 0.566], ["Al", 0.4958, 0.9609, 0.5547], ["Al", 0.6216, 0.7076, 0.8453], ["Al", 0.0715, 0.1734, 0.7434], ["Al", 0.8287, 0.6593, 0.7003], ["Al", 0.3124, 0.2284, 0.6989], ["Al", 0.9168, 0.4023, 0.7186], ["O", 0.8372, 0.0293, 0.6892], ["O", 0.768, 0.9028, 0.95], ["Al", 0.8323, 0.5942, 0.5116], ["Al", 0.912, 0.2252, 0.793], ["N", 0.8475, 0.8666, 0.555], ["N", 0.4895, 0.2143, 0.5294], ["O", 0.472, 0.9056, 0.6065], ["Al", 0.3354, 0.1474, 0.5305], ["Al", 0.7927, 0.0482, 0.7436], ["N", 0.4075, 0.1051, 0.9087], ["O", 0.0362, 0.459, 0.7449], ["N", 0.1678, 0.1436, 0.8803], ["Al", 0.9708, 0.0713, 0.6089], ["Al", 0.811, 0.8245, 0.8575], ["Al", 0.3382, 0.1165, 0.7754], ["Al", 0.6283, 0.1426, 0.5092], ["N", 0.1052, 0.8337, 0.5461], ["Al", 0.8269, 0.033, 0.4748], ["Al", 0.7988, 0.2304, 0.9369], ["N", 0.4391, 0.1492, 0.6758], ["O", 0.0873, 0.5625, 0.8162], ["Al", 0.6455, 0.8259, 0.9321], ["Al", 0.0825, 0.2995, 0.6543], ["O", 0.4196, 0.7153, 0.8958], ["N", 0.636, 0.0275, 0.545], ["N", 0.3079, 0.231, 0.4804], ["N", 0.3419, 0.4507, 0.5362], ["O", 0.5988, 0.5102, 0.651], ["Al", 0.4971, 0.5134, 0.6123], ["N", 0.0678, 0.2605, 0.7894], ["Al", 0.2724, 0.6816, 0.7191], ["Al", 0.4845, 0.4777, 0.5184], ["Al", 0.9106, 0.881, 0.9349], ["N", 0.3457, 0.9946, 0.5421], ["N", 0.7172, 0.9206, 0.4739], ["Al", 0.8263, 0.767, 0.7763], ["O", 0.1015, 0.9104, 0.8429], ["O", 0.508, 0.3909, 0.4754], ["Al", 0.3323, 0.354, 0.5824], ["Al", 0.6748, 0.4898, 0.9038], ["Al", 0.5328, 0.097, 0.7157], ["N", 0.3144, 0.546, 0.9428], ["Al", 0.8883, 0.4357, 0.9249], ["Al", 0.2465, 0.3524, 0.5084], ["N", 0.7428, 0.6404, 0.5534], ["N", 0.8136, 0.4435, 0.6154], ["O", 0.7486, 0.7418, 0.819], ["Al", 0.4271, 0.4327, 0.7541], ["N", 0.9387, 0.5512, 0.6825], ["Al", 0.5771, 0.0952, 0.9128], ["O", 0.2341, 0.3088, 0.6626], ["Al", 0.6929, 0.0267, 0.8285], ["Al", 0.8228, 0.7381, 0.5869], ["Al", 0.7108, 0.8958, 0.5302], ["O", 0.2536, 0.672, 0.4793], ["O", 0.6999, 0.1116, 0.7856], ["O", 0.9039, 0.3269, 0.9605], ["Al", 0.6297, 0.6829, 0.5171], ["Al", 0.9155, 0.6562, 0.9219], ["O", 0.9536, 0.6542, 0.5964], ["O", 0.0067, 0.273, 0.7002], ["Al", 0.7876, 0.2895, 0.6086], ["N", 0.3414, 0.9186, 0.8622], ["O", 0.0646, 0.9256, 0.7069], ["Al", 0.3962, 0.4173, 0.9296], ["N", 0.2539, 0.7318, 0.8165], ["O", 0.8342, 0.643, 0.7506], ["N", 0.8435, 0.9678, 0.8392], ["O", 0.6787, 0.1331, 0.7156], ["Al", 0.5725, 0.4704, 0.8196], ["O", 0.7351, 0.6569, 0.4778], ["Al", 0.0706, 0.8389, 0.8861], ["O", 0.7556, 0.7172, 0.6321], ["Al", 0.2549, 0.8656, 0.5484], ["Al", 0.0676, 0.0947, 0.9194], ["N", 0.0814, 0.4365, 0.6292], ["N", 0.9383, 0.0859, 0.7652], ["O", 0.35, 0.3343, 0.8908], ["O", 0.4825, 0.1475, 0.7612], ["Al", 0.8455, 0.0901, 0.8733], ["O", 0.5691, 0.3543, 0.7462], ["N", 0.3107, 0.197, 0.8213], ["O", 0.1785, 0.3844, 0.8451], ["Al", 0.0448, 0.6926, 0.5572], ["Al", 0.6318, 0.6637, 0.6509], ["O", 0.0175, 0.0739, 0.5595], ["O", 0.8014, 0.4446, 0.527], ["N", 0.6804, 0.1252, 0.8728], ["O", 0.8332, 0.1368, 0.6149], ["O", 0.975, 0.3055, 0.5426], ["N", 0.1245, 0.6847, 0.7405], ["Al", 0.0224, 0.799, 0.7328], ["O", 0.4844, 0.7236, 0.8228], ["Al", 0.2348, 0.8968, 0.8122], ["Al", 0.7366, 0.1249, 0.6664], ["O", 0.6862, 0.7772, 0.886], ["N", 0.6563, 0.6955, 0.7019], ["N", 0.5327, 0.9445, 0.701], ["Al", 0.5652, 0.303, 0.5645], ["N", 0.9859, 0.5993, 0.5114], ["O", 0.5309, 0.4894, 0.925], ["O", 0.9783, 0.9439, 0.6299], ["Al", 0.3014, 0.7608, 0.8702], ["O", 0.2136, 0.5669, 0.6864], ["N", 0.2307, 0.2534, 0.5559], ["N", 0.3394, 0.4926, 0.6125], ["O", 0.4658, 0.2923, 0.6051], ["O", 0.9556, 0.4108, 0.8368], ["O", 0.0522, 0.1957, 0.6182], ["N", 0.1646, 0.1512, 0.9601], ["Al", 0.8313, 0.2941, 0.5173], ["N", 0.4135, 0.4666, 0.812], ["N", 0.1347, 0.4388, 0.4858], ["Al", 0.2001, 0.9581, 0.727], ["Al", 0.2241, 0.4647, 0.6487], ["Al", 0.5411, 0.2157, 0.6426], ["O", 0.7564, 0.8936, 0.75], ["O", 0.5932, 0.9226, 0.8303], ["O", 0.3816, 0.3025, 0.9621], ["N", 0.7598, 0.3547, 0.9012], ["O", 0.3408, 0.3367, 0.7321], ["O", 0.6284, 0.5572, 0.8584], ["Al", 0.3933, 0.7247, 0.4989], ["Al", 0.1044, 0.6948, 0.7942], ["Al", 0.0446, 0.4198, 0.7945], ["N", 0.6497, 0.3367, 0.8153], ["N", 0.4017, 0.5987, 0.7452], ["Al", 0.061, 0.4847, 0.8607], ["Al", 0.5564, 0.6467, 0.7428], ["Al", 0.9536, 0.5249, 0.629], ["N", 0.9251, 0.7809, 0.8892], ["Al", 0.5007, 0.9907, 0.6497], ["Al", 0.153, 0.2313, 0.8345], ["N", 0.6871, 0.2762, 0.651], ["O", 0.8439, 0.3362, 0.7627], ["Al", 0.4582, 0.628, 0.9335], ["N", 0.4074, 0.8449, 0.4643], ["N", 0.6194, 0.075, 0.6309], ["N", 0.774, 0.1762, 0.488], ["O", 0.9094, 0.7896, 0.6965], ["N", 0.9643, 0.9766, 0.4839], ["Al", 0.4619, 0.2481, 0.4766], ["Al", 0.9962, 0.4314, 0.5119], ["O", 0.1319, 0.6322, 0.9818], ["N", 0.2267, 0.1207, 0.7296], ["Al", 0.7068, 0.4194, 0.7585], ["N", 0.3506, 0.731, 0.5545], ["Al", 0.7294, 0.4945, 0.5709], ["N", 0.9749, 0.8057, 0.7848], ["O", 0.7641, 0.4424, 0.7093], ["N", 0.5719, 0.4615, 0.5654], ["N", 0.6549, 0.1618, 0.9579], ["N", 0.9074, 0.1186, 0.9209], ["O", 0.0503, 0.9405, 0.9248], ["Al", 0.7017, 0.0978, 0.5862], ["Al", 0.9858, 0.9324, 0.536], ["Al", 0.0738, 0.5664, 0.7108], ["O", 0.1595, 0.595, 0.5539], ["Al", 0.1471, 0.5882, 0.5008], ["O", 0.5153, 0.6676, 0.617], ["Al", 0.4218, 0.8806, 0.7369], ["O", 0.9119, 0.3718, 0.4726], ["Al", 0.7153, 0.4233, 0.6616], ["Al", 0.3751, 0.6301, 0.8007], ["O", 0.1748, 0.7308, 0.8986], ["Al", 0.312, 0.0881, 0.8642], ["N", 0.7146, 0.2497, 0.5627], ["Al", 0.9945, 0.9551, 0.8016], ["N", 0.3685, 0.9554, 0.7832], ["N", 0.7911, 0.5626, 0.9329], ["Al", 0.6004, 0.23, 0.7783], ["O", 0.1427, 0.9558, 0.7765], ["Al", 0.1651, 0.6093, 0.9323], ["Al", 0.6397, 0.8439, 0.7216], ["O", 0.8606, 0.2072, 0.8402], ["Al", 0.3304, 0.3551, 0.8398], ["N", 0.5752, 0.7065, 0.9611], ["N", 0.5619, 0.1402, 0.4571], ["Al", 0.4047, 0.9448, 0.9176], ["N", 0.2955, 0.8359, 0.7125], ["O", 0.5566, 0.9431, 0.9219], ["N", 0.3467, 0.8923, 0.9636], ["O", 0.6247, 0.5462, 0.7757], ["Al", 0.9408, 0.9258, 0.6771], ["Al", 0.7304, 0.273, 0.8557], ["O", 0.5346, 0.7929, 0.7555], ["N", 0.5722, 0.8132, 0.5409], ["Al", 0.2993, 0.5801, 0.5672], ["Al", 0.2977, 0.2103, 0.9275], ["Al", 0.48, 0.7689, 0.5828], ["Al", 0.4584, 0.8841, 0.8211], ["N", 0.5062, 0.6138, 0.493], ["N", 0.0254, 0.5351, 0.9108], ["O", 0.9399, 0.7543, 0.9615]]}, "structure_after_r2scan": {"lattice_angstrom": [[11.81, 0.0, 0.0], [0.0, 11.81, 0.0], [0.0, 0.0, 34.186]], "sites_fractional": [["In", 0.0101, 0.9832, 0.4311], ["In", 0.2512, 0.2182, 0.422], ["In", 0.009, 0.4552, 0.4331], ["In", 0.2834, 0.7759, 0.4302], ["In", 0.531, 0.9513, 0.4514], ["In", 0.698, 0.2094, 0.433], ["In", 0.5114, 0.5189, 0.4388], ["In", 0.7578, 0.7703, 0.4386], ["P", 0.1263, 0.3526, 0.3843], ["P", 0.3943, 0.1009, 0.3883], ["P", 0.1359, 0.8735, 0.3878], ["P", 0.3742, 0.616, 0.3899], ["P", 0.6277, 0.3814, 0.3932], ["P", 0.8644, 0.1112, 0.3923], ["P", 0.6227, 0.8616, 0.3887], ["P", 0.8895, 0.6223, 0.3981], ["In", 0.9852, 0.2353, 0.3445], ["In", 0.2564, 0.0066, 0.3435], ["In", 0.9976, 0.7445, 0.347], ["In", 0.2495, 0.497, 0.3449], ["In", 0.4981, 0.251, 0.3471], ["In", 0.7425, 0.9904, 0.3456], ["In", 0.4961, 0.7436, 0.3454], ["In", 0.7561, 0.5048, 0.3487], ["P", 0.125, 0.125, 0.3023], ["P", 0.375, 0.375, 0.3023], ["P", 0.125, 0.625, 0.3023], ["P", 0.375, 0.875, 0.3023], ["P", 0.625, 0.125, 0.3023], ["P", 0.875, 0.375, 0.3023], ["P", 0.625, 0.625, 0.3023], ["P", 0.875, 0.875, 0.3023], ["In", 0.0, 0.0, 0.2591], ["In", 0.25, 0.25, 0.2591], ["In", 0.0, 0.5, 0.2591], ["In", 0.25, 0.75, 0.2591], ["In", 0.5, 0.0, 0.2591], ["In", 0.75, 0.25, 0.2591], ["In", 0.5, 0.5, 0.2591], ["In", 0.75, 0.75, 0.2591], ["P", 0.125, 0.375, 0.2159], ["P", 0.375, 0.125, 0.2159], ["P", 0.125, 0.875, 0.2159], ["P", 0.375, 0.625, 0.2159], ["P", 0.625, 0.375, 0.2159], ["P", 0.875, 0.125, 0.2159], ["P", 0.625, 0.875, 0.2159], ["P", 0.875, 0.625, 0.2159], ["In", 0.0, 0.25, 0.1727], ["In", 0.25, 0.0, 0.1727], ["In", 0.0, 0.75, 0.1727], ["In", 0.25, 0.5, 0.1727], ["In", 0.5, 0.25, 0.1727], ["In", 0.75, 0.0, 0.1727], ["In", 0.5, 0.75, 0.1727], ["In", 0.75, 0.5, 0.1727], ["P", 0.125, 0.125, 0.1295], ["P", 0.375, 0.375, 0.1295], ["P", 0.125, 0.625, 0.1295], ["P", 0.375, 0.875, 0.1295], ["P", 0.625, 0.125, 0.1295], ["P", 0.875, 0.375, 0.1295], ["P", 0.625, 0.625, 0.1295], ["P", 0.875, 0.875, 0.1295], ["In", 0.9909, 0.0082, 0.0859], ["In", 0.2516, 0.251, 0.0845], ["In", 0.9966, 0.497, 0.0853], ["In", 0.2444, 0.7578, 0.0875], ["In", 0.4951, 0.0065, 0.087], ["In", 0.7473, 0.26, 0.081], ["In", 0.5043, 0.4982, 0.085], ["In", 0.7432, 0.7573, 0.0858], ["P", 0.1282, 0.3801, 0.0402], ["P", 0.376, 0.1256, 0.0413], ["P", 0.1237, 0.89, 0.0446], ["P", 0.3839, 0.6429, 0.048], ["P", 0.6279, 0.3968, 0.0336], ["P", 0.8774, 0.1315, 0.037], ["P", 0.6211, 0.8907, 0.0424], ["P", 0.8565, 0.6195, 0.044], ["In", 0.0226, 0.2467, 0.9925], ["In", 0.2402, 0.0093, 0.9944], ["In", 0.0157, 0.7313, 0.0143], ["In", 0.2572, 0.524, 0.0065], ["In", 0.5159, 0.2388, 0.998], ["In", 0.7263, 0.0239, 0.9948], ["In", 0.4595, 0.8007, 0.0021], ["In", 0.7131, 0.5823, 0.9856], ["Al", 0.0639, 0.2019, 0.5682], ["Al", 0.4779, 0.9462, 0.5568], ["Al", 0.6014, 0.7017, 0.8473], ["Al", 0.0545, 0.1646, 0.7463], ["Al", 0.8148, 0.6537, 0.7025], ["Al", 0.2939, 0.217, 0.7019], ["Al", 0.9062, 0.3982, 0.7175], ["O", 0.8187, 0.0171, 0.6922], ["O", 0.7609, 0.8933, 0.9511], ["Al", 0.8181, 0.5787, 0.5139], ["Al", 0.8952, 0.2078, 0.7966], ["N", 0.8321, 0.8521, 0.5568], ["N", 0.4675, 0.2012, 0.5331], ["O", 0.4536, 0.8916, 0.6093], ["Al", 0.318, 0.1328, 0.5335], ["Al", 0.7754, 0.0343, 0.7459], ["N", 0.3927, 0.0956, 0.9112], ["O", 0.0305, 0.4484, 0.742], ["N", 0.1522, 0.136, 0.8825], ["Al", 0.9486, 0.0581, 0.6108], ["Al", 0.8003, 0.8083, 0.8581], ["Al", 0.3216, 0.1067, 0.7783], ["Al", 0.6194, 0.1417, 0.5167], ["N", 0.0897, 0.8189, 0.5494], ["Al", 0.8131, 0.0222, 0.4819], ["Al", 0.7803, 0.2243, 0.9386], ["N", 0.4175, 0.1341, 0.6791], ["O", 0.0385, 0.5355, 0.8167], ["Al", 0.6372, 0.819, 0.9333], ["Al", 0.0644, 0.2855, 0.6564], ["O", 0.4156, 0.7141, 0.8993], ["N", 0.6178, 0.0128, 0.5475], ["N", 0.2917, 0.2193, 0.4813], ["N", 0.3258, 0.4376, 0.5397], ["O", 0.5845, 0.4975, 0.655], ["Al", 0.4806, 0.5004, 0.6163], ["N", 0.0467, 0.2546, 0.7941], ["Al", 0.2542, 0.6721, 0.7203], ["Al", 0.468, 0.4636, 0.5215], ["Al", 0.901, 0.8657, 0.9351], ["N", 0.3278, 0.9808, 0.5452], ["N", 0.7079, 0.9079, 0.4779], ["Al", 0.8075, 0.7463, 0.7775], ["O", 0.0878, 0.9116, 0.8419], ["O", 0.491, 0.3779, 0.4782], ["Al", 0.3125, 0.3412, 0.5855], ["Al", 0.6617, 0.4812, 0.9043], ["Al", 0.514, 0.0839, 0.7184], ["N", 0.3134, 0.5454, 0.9457], ["Al", 0.873, 0.4114, 0.9134], ["Al", 0.233, 0.3412, 0.5105], ["N", 0.7289, 0.624, 0.5563], ["N", 0.7949, 0.4254, 0.6176], ["O", 0.7294, 0.7284, 0.8205], ["Al", 0.4107, 0.4217, 0.7561], ["N", 0.917, 0.5417, 0.6839], ["Al", 0.5617, 0.0869, 0.9151], ["O", 0.2148, 0.2969, 0.6659], ["Al", 0.6764, 0.0145, 0.8299], ["Al", 0.8081, 0.7243, 0.5894], ["Al", 0.6943, 0.8817, 0.5334], ["O", 0.2433, 0.6691, 0.4819], ["O", 0.6879, 0.1037, 0.7878], ["O", 0.8916, 0.3224, 0.9568], ["Al", 0.6162, 0.6682, 0.5205], ["Al", 0.9207, 0.6421, 0.9211], ["O", 0.9383, 0.6397, 0.5986], ["O", 0.9877, 0.2603, 0.7027], ["Al", 0.7623, 0.2729, 0.61], ["N", 0.3306, 0.911, 0.8645], ["O", 0.0512, 0.9229, 0.7041], ["Al", 0.3884, 0.4128, 0.9321], ["N", 0.2296, 0.7114, 0.8201], ["O", 0.8128, 0.6197, 0.7525], ["N", 0.8271, 0.9569, 0.8416], ["O", 0.6597, 0.1219, 0.7186], ["Al", 0.556, 0.4616, 0.8213], ["O", 0.7212, 0.6448, 0.4806], ["Al", 0.0643, 0.8375, 0.8864], ["O", 0.7428, 0.7062, 0.6355], ["Al", 0.2389, 0.8511, 0.5515], ["Al", 0.0515, 0.0893, 0.9213], ["N", 0.0626, 0.4228, 0.6319], ["N", 0.9233, 0.0727, 0.7683], ["O", 0.3433, 0.3272, 0.8935], ["O", 0.4672, 0.135, 0.7643], ["Al", 0.8265, 0.0797, 0.8763], ["O", 0.554, 0.347, 0.7473], ["N", 0.2953, 0.1878, 0.824], ["O", 0.1701, 0.377, 0.8493], ["Al", 0.029, 0.6779, 0.5594], ["Al", 0.6181, 0.6511, 0.6539], ["O", 0.9976, 0.0613, 0.5616], ["O", 0.7814, 0.4287, 0.5282], ["N", 0.6618, 0.1117, 0.8738], ["O", 0.8112, 0.123, 0.6171], ["O", 0.9666, 0.2971, 0.5427], ["N", 0.1068, 0.6759, 0.7435], ["Al", 0.0204, 0.8079, 0.74], ["O", 0.4596, 0.7157, 0.8258], ["Al", 0.2118, 0.8755, 0.8098], ["Al", 0.7169, 0.1114, 0.669], ["O", 0.6745, 0.7695, 0.8871], ["N", 0.6406, 0.685, 0.7048], ["N", 0.5152, 0.9324, 0.7042], ["Al", 0.5404, 0.2892, 0.569], ["N", 0.9727, 0.5871, 0.5137], ["O", 0.524, 0.4837, 0.9284], ["O", 0.9489, 0.9285, 0.6307], ["Al", 0.2974, 0.7543, 0.8717], ["O", 0.1942, 0.5627, 0.6866], ["N", 0.2138, 0.2403, 0.5575], ["N", 0.3224, 0.4798, 0.6158], ["O", 0.4418, 0.2769, 0.609], ["O", 0.9373, 0.3946, 0.8674], ["O", 0.0337, 0.1809, 0.6204], ["N", 0.1525, 0.1475, 0.9615], ["Al", 0.832, 0.2909, 0.5132], ["N", 0.3982, 0.4557, 0.8138], ["N", 0.1286, 0.4344, 0.4863], ["Al", 0.1866, 0.9481, 0.7245], ["Al", 0.2047, 0.4536, 0.6513], ["Al", 0.5195, 0.1997, 0.6458], ["O", 0.7376, 0.8809, 0.7532], ["O", 0.5766, 0.9106, 0.8301], ["O", 0.3716, 0.2973, 0.9646], ["N", 0.7268, 0.3385, 0.9029], ["O", 0.3248, 0.3235, 0.7352], ["O", 0.6092, 0.5495, 0.8597], ["Al", 0.3846, 0.7148, 0.5028], ["Al", 0.0769, 0.6716, 0.7969], ["Al", 0.0019, 0.4076, 0.7901], ["N", 0.6381, 0.3289, 0.8149], ["N", 0.3826, 0.5873, 0.7471], ["Al", 0.0599, 0.4736, 0.8659], ["Al", 0.5367, 0.6356, 0.7445], ["Al", 0.9345, 0.51, 0.6307], ["N", 0.9197, 0.7725, 0.8892], ["Al", 0.4804, 0.9743, 0.6528], ["Al", 0.1384, 0.227, 0.838], ["N", 0.6648, 0.261, 0.6532], ["O", 0.8532, 0.3529, 0.7735], ["Al", 0.4552, 0.6231, 0.9363], ["N", 0.4046, 0.8355, 0.4688], ["N", 0.5988, 0.059, 0.6348], ["N", 0.7662, 0.1669, 0.492], ["O", 0.8975, 0.7822, 0.7039], ["N", 0.9547, 0.9685, 0.4864], ["Al", 0.449, 0.2341, 0.4804], ["Al", 0.994, 0.4244, 0.5134], ["O", 0.139, 0.6417, 0.9853], ["N", 0.208, 0.1095, 0.7339], ["Al", 0.6944, 0.4151, 0.7624], ["N", 0.3361, 0.7178, 0.5578], ["Al", 0.7118, 0.4775, 0.5728], ["N", 0.9516, 0.7877, 0.7903], ["O", 0.753, 0.4086, 0.7128], ["N", 0.5535, 0.4474, 0.5693], ["N", 0.6419, 0.1529, 0.96], ["N", 0.8893, 0.1106, 0.9234], ["O", 0.0365, 0.9349, 0.926], ["Al", 0.6781, 0.0805, 0.5899], ["Al", 0.9722, 0.9172, 0.5391], ["Al", 0.0555, 0.5651, 0.7107], ["O", 0.1456, 0.5828, 0.556], ["Al", 0.1381, 0.5831, 0.5027], ["O", 0.5014, 0.6542, 0.6204], ["Al", 0.4034, 0.8681, 0.7385], ["O", 0.9073, 0.3672, 0.4738], ["Al", 0.6983, 0.4054, 0.6648], ["Al", 0.3556, 0.6171, 0.8024], ["O", 0.1762, 0.7448, 0.9026], ["Al", 0.2945, 0.0769, 0.8667], ["N", 0.6835, 0.229, 0.566], ["Al", 0.9635, 0.9398, 0.8069], ["N", 0.3456, 0.9433, 0.7849], ["N", 0.791, 0.5492, 0.9282], ["Al", 0.5863, 0.2212, 0.7779], ["O", 0.1206, 0.9085, 0.7703], ["Al", 0.1687, 0.6193, 0.935], ["Al", 0.6215, 0.8325, 0.7246], ["O", 0.8417, 0.1976, 0.8431], ["Al", 0.3187, 0.3442, 0.8425], ["N", 0.574, 0.6995, 0.9633], ["N", 0.5552, 0.1314, 0.4629], ["Al", 0.3937, 0.9343, 0.9195], ["N", 0.2816, 0.8249, 0.7117], ["O", 0.5458, 0.9351, 0.9245], ["N", 0.3405, 0.8864, 0.967], ["O", 0.6059, 0.5378, 0.7777], ["Al", 0.9222, 0.9121, 0.679], ["Al", 0.7072, 0.2595, 0.8571], ["O", 0.5149, 0.7805, 0.7578], ["N", 0.5576, 0.7977, 0.5444], ["Al", 0.2844, 0.5673, 0.5703], ["Al", 0.2871, 0.2052, 0.9297], ["Al", 0.4646, 0.7553, 0.5862], ["Al", 0.4392, 0.8789, 0.8229], ["N", 0.4932, 0.5995, 0.4965], ["N", 0.046, 0.5492, 0.9123], ["O", 0.9299, 0.741, 0.9622]]}, "definitions": "The barrier for holes is the channel's valence edge less the insulator's, and that for electrons is the insulator's conduction edge less the channel's. By our own rule, the glass's valence edge passes over one filled level for every 20 anions, which in oxides usually puts it 0.2 to 0.7 eV under the highest, and with nitrogen can put it further. Its conduction edge passes over up to as many empty levels that are spread over fewer than ten atoms.", "run_times": ["r²SCAN and HSE06 on the channel's crystal in our DFT code (8 atoms): 28 s on 16 vCPUs (AMD EPYC).", "melt, quench and vibrations of the glass with PET-MAD, 6 runs (132 atoms): 2,852 to 2,933 s each on 4 vCPUs (AMD EPYC).", "r²SCAN relaxation of the glass in our DFT code, 6 runs (132 atoms): 133 to 817 s each on 16 vCPUs (AMD EPYC, Intel Xeon).", "levels of the glass in our DFT code, once with HSE06 and twice with dielectric-dependent PBE0, 6 runs (132 atoms): 118 to 254 s each on 16 vCPUs (AMD EPYC, Intel Xeon).", "melt and quench of the insulator on the channel with PET-MAD, 10 runs (289 atoms): 719 to 1,410 s each on 16 vCPUs (AMD EPYC, Intel Xeon).", "r²SCAN relaxation of the stack in our DFT code, 10 runs (289 atoms): 166 to 870 s each on 16 vCPUs (AMD EPYC, Intel Xeon)."]}